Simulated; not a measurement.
{"formula": "NbRh3", "space_group": "Pm-3m", "property": "a structure, formation energy and energy above competing phases from up to four learned potentials", "method": {"name": "a look by learned potentials, starting from the crystal as relaxed in r²SCAN", "program": "UPET 0.3.1; MACE 0.3.16; ASE 3.30", "run_in": "the learned potential PET-MAD", "as_run": ["Learned potentials relaxed the crystal again, with its symmetry kept, so the structure and all values here come from their relaxations and not from DFT's. They give no moments and no gap. This is PET-MAD's structure."], "in_general": "Up to four learned potentials, and not DFT, relax the crystal, its elements and its likeliest competing phases: PET-MAD 1.6 and PET-OMATPES, which learned r²SCAN, and PET-OMat and MACE-MPA-0, which learned PBE. The first that suits it gives the values. None has dispersion or tells magnetic orders apart. For nine in ten dense, nonmagnetic crystals, volume was within 1% of r²SCAN's, and energy above competing phases within 25 meV per atom. ASE relaxes each structure, and our own scripts compare their energies. A gas is taken as a solid, with a fixed correction to r²SCAN's gas in the potentials that learned that functional."}, "notes": ["potential | learned from | space group | volume (Å³ per atom) | formation energy (eV per atom) | height above the lowest mixture (meV per atom) | height above the formula's lowest other listed structure (meV per atom)", "Fixed settings of the potentials' relaxations of a crystal and its competing phases, unless a run says otherwise: BFGS moves the atoms and the cell together, in steps of up to 0.15 Å, until the forces are under 0.003 eV/Å or ten energies in a row lie within 0.04 meV per atom. It stops after 300 steps, or fewer in a cell of over 20 atoms, and has then settled only if its energy moved by under 2 meV per atom in the last fifth of those steps."], "structure": {"cell": {"a": 3.866}, "sites": [["Nb", "1a", 0, 0, 0], ["Rh", "3c", 0, 0.5, 0.5]], "relaxed_in": "r²SCAN", "starting_structure": "a measured one from the Crystallography Open Database"}, "values": {"volume_in_a_learned_potential_at_its_own_relaxed_structure_in_Å³_per_atom": 14.46, "formation_energy_in_a_learned_potential_at_its_own_relaxed_structures_in_eV_per_atom": -0.58, "energy_above_competing_phases_in_a_learned_potential_at_its_own_relaxed_structures_in_meV_per_atom": -103}, "notes_on_the_results": {"notes": ["Learned potentials relaxed the crystal again, with its symmetry kept, so the structure and all values here come from their relaxations and not from DFT's. They give no moments and no gap. This is PET-MAD's structure.", "Relaxed NbRh₃: space group Pm-3m, 4 atoms in the primitive cell, 14.46 Å³ per atom, 11.53 g/cm³", "{\"group\": \"Pm-3m\", \"cell\": {\"a\": 3.867}, \"sites\": [[\"Nb\", \"1a\", 0, 0, 0], [\"Rh\", \"3c\", 0, 0.5, 0.5]]}", "Neighbours: Nb has 12 Rh at 2.73 Å [cuboctahedron]. Rh has 4 Nb at 2.73 Å and 8 Rh at 2.73 Å [cuboctahedron]. The shortest Nb–Nb distance is 3.87 Å.", "PET-MAD | r²SCAN | Pm-3m | 14.46 | −0.580 | −103 | 1", "PET-OMATPES | r²SCAN | Pm-3m | 14.61 | −0.532 | −90 | 5", "PET-OMat | PBE | Pm-3m | 14.81 | −0.508 | −88 | 2", "MACE-MPA-0 | PBE | Pm-3m | 14.95 | −0.520 | −99 | −1", "Each potential's energies are on its own scale. It relaxed the elements too, and the listed phases that were likeliest to compete: 2 compounds of other formulas and 2 other structures of this formula. In PET-MAD the energy above these competing phases is −103 meV per atom, which is the height above the mixture. The crystal lies within 5 meV per atom of the lowest other listed structure in that potential, which counts as a tie.", "In each potential, the lowest mixture is 62% Nb₃Rh₇ (from Alexandria, space group C2/m) and 38% NbRh₅ (from Alexandria, space group Cmmm), by atoms. In each potential, the formula's lowest other listed structure is NbRh₃ (from the Materials Project, space group P6_3/mmc).", "Relaxing the crystal took 2 steps in PET-MAD, 2 steps in PET-OMATPES (from PET-MAD's result), 2 steps in PET-OMat and 3 steps in MACE-MPA-0."]}, "run_times": {"this_calculation": ["The learned potentials MACE-MPA-0, PET-MAD, PET-OMat and PET-OMATPES, relaxation in each, 9 runs: from 10 s (4 atoms) to 26 s (24 atoms) on 4 vCPUs (AMD EPYC), summing to 3.2 min."]}}